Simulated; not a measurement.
{"formula": "Rh3As2", "space_group": "P-4m2", "property": "plasma frequency and Fermi velocity", "method": {"name": "r²SCAN", "program": "The DFT code and BoltzTraP2 26.3.1", "known_error": "In our tests on 28 metals, its plasma frequencies missed the measured ones by 13% in the median and were mostly too high, most of all in the magnets Fe and FeSn, at 1.7 and 2.6 times the measured."}, "notes": ["BoltzTraP2 interpolated the bands from 243 irreducible k-points. The sums over the Fermi surface are at 300 K, without spin–orbit coupling. The plasma frequency is Drude's, unscreened. All electrons are taken to have one mean free path λ, which isn't calculated. Correlations that make electrons heavier are left out."], "structure": {"cell": {"a": 3.469, "c": 6.42}, "sites": [["Rh", "1a", 0, 0, 0], ["Rh", "2g", 0, 0.5, 0.3668], ["As", "2g", 0, 0.5, 0.744]], "relaxed_in": "r²SCAN", "starting_structure": "a calculated one from the Alexandria database"}, "values": {"plasma_frequency_eV": 3.72, "rms_fermi_velocity_1e5_m_per_s": 4.2, "resistivity_times_mean_free_path_1e-16_ohm_m2": 15.7, "lowest_plasma_frequency_eV": 3.58, "highest_plasma_frequency_eV": 3.99, "resistivity_times_mean_free_path_along_best_axis_1e-16_ohm_m2": 14.6, "resistivity_times_mean_free_path_along_worst_axis_1e-16_ohm_m2": 16.3}, "ground_state": {"method": "r²SCAN", "program": "dft", "energy_above_hull_meV_per_atom": 53, "magnetic_order": "none"}, "notes_on_the_results": {"notes": ["The plasma frequency is 3.58 eV in the ab plane and 3.99 along c, with a root mean square of 3.72. On their own k-mesh, these sums have 0.47 states per eV and atom at the Fermi level.", "The resistivity times λ is 16.3 × 10⁻¹⁶ Ω m² in the ab plane and 14.6 along c, with a harmonic mean of 15.7."]}, "run_times": {"this_property": ["r²SCAN single point with band energies, 3 runs (5 atoms, 576 k-points): from 15 s (bands at 105 k-points) to 27 s (bands at 320 k-points) on 4 vCPUs (AMD EPYC), summing to 62 s.", "BoltzTraP2, band interpolation and Boltzmann transport, 2 runs (5 atoms, 4 bands): 3 s (243 irreducible k-points) and 4 s (105 irreducible k-points) on 4 vCPUs (AMD EPYC).", "Together these used 4.6 vCPU-minutes."]}}